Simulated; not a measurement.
{"formula": "ZnO", "crystal": "ZnO", "space_group": "P6_3mc", "property": "how much a point defect lowers the lattice thermal conductivity", "of": {"defect": "Cr on Zn's site", "site": "2b (0.3333, 0.6667, -0.0003)", "charge": 1, "unpaired_electrons": 3, "guest's_distance_from_that_site_in_r²SCAN_Å": 0.11, "masses_amu": {"Cr": 52.0, "Zn": 65.4}, "1e20_per_cm3_as_percent_of_the_atoms": 0.12}, "series": ["Defects on Zn's site in ZnO, at a charge of +1, as scatterers of heat", "Cr on Zn's site in ZnO, at each charge, as a scatterer of heat", "Cr on Zn's site in different crystals, at a charge of +1, as a scatterer of heat"], "method": {"programs": "VASP 6.6.1 for the forces, phono3py 4.13 for three-phonon scattering and the Boltzmann equation, FourPhonon 1.3 for four-phonon scattering, and our own scripts for the sum over the three lowest branches, isotope scattering (by Tamura's formula), relaxations, force constants and T-matrix", "steps": ["The defect's spin and starting structure were taken from a separate search of ours in VASP, among several structures.", "It was relaxed in r²SCAN in supercells of 72 and 192 sites, and from r²SCAN's structure in HSE06 and in PBEsol in 72, each at that method's own lattice constants, in a uniform background charge, with its spin held. Since one k-point can distort a defect in the small supercell, r²SCAN relaxed it there with 3 symmetric ones, and the force that one alone then leaves was taken out of the other two methods' relaxations. Its distances and stretching constants are given for the large supercell in r²SCAN, and for the small one in the other two. ", "In each of those, force constants were calculated for the guest and its first neighbours, and for any far-moved or spin-bearing atoms and their neighbours, by moves of ±0.02 Å, with symmetry used for equivalent atoms. In r²SCAN's small supercell that was done for the nearest 18 atoms, out to about the second neighbours, and every method takes the outer ones' part from there. HSE06 and PBEsol take the change from the small supercell to the large one from r²SCAN. Further out, to about 9 Å, the change in the force constants comes from the defect's strain and the pure crystal's third-order constants.", "Each phonon's rate of scattering is the T-matrix's, which holds to all orders for one defect in an endless crystal (after Mingo and others, 2010). It's averaged over the defect's orientations, multiplied by the concentration, and added to the phonon's other rates. A rate that is given for a frequency is a weighted mean over the phonons within about 12% of it, each scaled to it as the fourth power (or within about 20% and as the square, for the pure crystal's). So near a sharp resonance it can be far from the rate at that very frequency. Mass and bonds interfere, so their separate parts don't add up to the whole. A resonance here is a frequency at which one scattering channel's phase shift rises through an odd multiple of π/2, where that channel scatters as strongly as it can. It may be sharp or very broad, and is counted only if the shift goes on by at least 0.1π before it falls back. The shifts are found with the crystal's spectrum smoothed over about 0.2% of its highest frequency, so a resonance that needs a sharper feature of that spectrum, such as a flat band's edge, isn't counted. In 200 tests on coarser grids of frequencies and wavevectors, 96% gave the same result within 3%. In the others the lowest resonance moved by up to 60%, or was found on only one grid.", "The pure crystal was relaxed in each method, at 0 K and with no thermal expansion. HSE06's was relaxed in r²SCAN with the hybrid's change in the forces and stress added, as found in a supercell of 72 atoms.", "Its harmonic force constants come from moving each atom by ±0.02 Å, in r²SCAN in a supercell of 192 atoms. HSE06's and PBEsol's are those, plus the method's own difference from r²SCAN in 72 atoms. Each supercell has one k-point, away from Γ, and a cutoff of 420 eV. The dipoles' long-range part has VASP's Born charges in PBEsol, and the electronic permittivity in r²SCAN from our DFT code. It's multiplied by 1.09 in HSE06 and 0.88 in PBEsol, as fitted to their distant force constants.", "Its third- and fourth-order constants were fitted to the forces in small, randomly shaken supercells, in r²SCAN and in PBEsol. HSE06 has no fit of its own. It takes r²SCAN's, with the third order multiplied by 0.94, the ratio of the two methods' cubic forces in one shaken supercell.", "The conductivity is the lattice's alone, with three-phonon, four-phonon and natural isotope scattering, and is a mean over directions unless one is named. Relaxation times were summed over a mesh of 10,625 wavevectors, except in the three lowest branches, which our own script summed over 6,000 distinct ones that crowd towards Γ. There the three- and four-phonon rates are interpolated, with the three-phonon ones near Γ calculated on meshes two and four times as fine. For longer waves than were calculated, both are taken to fall as the square of the frequency. What the full solution of the Boltzmann equation adds to the relaxation times' result was taken from a mesh of 2,025 wavevectors, and the tunnelling between branches was added."], "known_error": "This method missed our pass mark against measurements at 300 K. For 11 impurities that give few free carriers, r²SCAN's added thermal resistivity is typically off by a factor of 1.6, either way, where the mark was 1.5. The worst three are off by 2.5 to 3, and the conductivity itself typically by 22%. Of 21 pairs of their samples that differ clearly, 15 are in the right order. A twelfth impurity gave no result. No oxide is in that check. It's much worse for dopants that give free carriers. For five in Si, 3C-SiC and GaN, the measured added resistivity is typically four times r²SCAN's, and can be far more, probably because the carriers' own scattering is left out. So these values aren't those of a crystal with that many free carriers. The change in the force constants is cut off beyond the nearest atoms, in every method alike. Against r²SCAN's own forces for a frozen sound wave, on ten dopants, that put the bonds' part of the scattering off by about 10% in the middle of the acoustic band, and by a typical factor of 1.5 (2.7 at worst) at the lowest frequencies tested, either way. Against published calculations of 12 defects, r²SCAN's added resistivity is within 40% for nine. For three shallow dopants it's about two to four times smaller than theirs, which we haven't explained."}, "results": {"r²SCAN": {"mean_conductivity_at_300_K_without_free_carriers_W_per_m_K": {"pure": 45.6, "1e17 per cm³": 45.6, "1e18 per cm³": 45.3, "1e19 per cm³": 43.1, "1e20 per cm³": 31.9, "1e21 per cm³": 13.4}, "defects_per_cm3_that_lower_it_by": {"a tenth": 2e+19, "half": 3e+20}, "with_1e20_defects_per_cm3": {"fall_at_300_K_percent": 30, "added_thermal_resistivity_at_300_K_m_K_per_kW": 9.4, "conductivity_at_300_K_with_part_of_the_scattering_W_per_m_K": {"the change of mass alone": 45.0, "the change of the bonds alone": 32.0}, "other_conductivities_W_per_m_K": {"across c, at 300 K": {"pure": 44.1, "with_defects": 30.6}, "along c, at 300 K": {"pure": 48.6, "with_defects": 34.5}, "at 200 K": {"pure": 77.9, "with_defects": 46.1}, "at 400 K": {"pure": 31.5, "with_defects": 24.2}, "at 600 K": {"pure": 18.9, "with_defects": 15.9}, "with boundaries that limit free paths to 20 nm, at 300 K": {"pure": 11.0, "with_defects": 9.81}, "with boundaries that limit free paths to 100 nm, at 300 K": {"pure": 22.2, "with_defects": 17.7}, "with boundaries that limit free paths to 1000 nm, at 300 K": {"pure": 36.3, "with_defects": 26.0}}, "below_which_half_of_the_heat_is_carried_by_relaxation_times_at_300_K": {"frequency_THz": {"pure": 2.4}, "free_path_nm": {"pure": 98}}, "mean_scattering_rates_of_phonons_at_300_K_per_ns": {"1.5 THz": {"by_the_defects": 9.8, "by_their_mass_alone": 0.039, "by_their_bonds_alone": 10, "in_the_pure_crystal": 14}, "2 THz": {"by_the_defects": 35, "by_their_mass_alone": 0.14, "by_their_bonds_alone": 38, "in_the_pure_crystal": 22}, "3 THz": {"by_the_defects": 28, "by_their_mass_alone": 1.8, "by_their_bonds_alone": 28, "in_the_pure_crystal": 72}, "4 THz": {"by_the_defects": 22, "by_their_mass_alone": 3.7, "by_their_bonds_alone": 19, "in_the_pure_crystal": 120}}}, "lowest_resonance": "none up to 5.8 THz, below which over 90% of the pure crystal's heat is carried", "the_guest's_neighbours": [{"to": "2 O", "distance_Å": 1.89, "stretching_constant_eV_per_Å2": 11.7}, {"to": "2 O", "distance_Å": 1.92, "stretching_constant_eV_per_Å2": 8.2}], "Zn's_neighbours_in_the_pure_crystal": [{"to": "3 O", "distance_Å": 1.97, "stretching_constant_eV_per_Å2": 6.0}, {"to": "1 O", "distance_Å": 1.98, "stretching_constant_eV_per_Å2": 5.6}], "principal_stiffnesses_against_moving_that_atom_alone_eV_per_Å2": {"Cr": [18.0, 18.5, 21.7], "Zn in the pure crystal": [10.8, 11.5, 11.5]}}, "HSE06": {"mean_conductivity_at_300_K_without_free_carriers_W_per_m_K": {"pure": 51.5, "1e17 per cm³": 51.5, "1e18 per cm³": 51.2, "1e19 per cm³": 48.6, "1e20 per cm³": 35.6, "1e21 per cm³": 14.7}, "defects_per_cm3_that_lower_it_by": {"a tenth": 1.9e+19, "half": 2.8e+20}, "with_1e20_defects_per_cm3": {"fall_at_300_K_percent": 31, "added_thermal_resistivity_at_300_K_m_K_per_kW": 8.7, "conductivity_at_300_K_with_part_of_the_scattering_W_per_m_K": {"the change of mass alone": 50.8, "the change of the bonds alone": 35.6}, "other_conductivities_W_per_m_K": {"across c, at 300 K": {"pure": 50.4, "with_defects": 34.2}, "along c, at 300 K": {"pure": 53.7, "with_defects": 38.4}, "at 200 K": {"pure": 88.8, "with_defects": 51.7}, "at 400 K": {"pure": 35.4, "with_defects": 26.8}, "at 600 K": {"pure": 21.1, "with_defects": 17.6}, "with boundaries that limit free paths to 20 nm, at 300 K": {"pure": 11.0, "with_defects": 9.84}, "with boundaries that limit free paths to 100 nm, at 300 K": {"pure": 22.6, "with_defects": 18.1}, "with boundaries that limit free paths to 1000 nm, at 300 K": {"pure": 39.1, "with_defects": 27.6}}, "below_which_half_of_the_heat_is_carried_by_relaxation_times_at_300_K": {"frequency_THz": {"pure": 2.3}, "free_path_nm": {"pure": 140}}, "mean_scattering_rates_of_phonons_at_300_K_per_ns": {"1.5 THz": {"by_the_defects": 8.8, "by_their_mass_alone": 0.034, "by_their_bonds_alone": 9.0, "in_the_pure_crystal": 11}, "2 THz": {"by_the_defects": 30, "by_their_mass_alone": 0.12, "by_their_bonds_alone": 32, "in_the_pure_crystal": 18}, "3 THz": {"by_the_defects": 29, "by_their_mass_alone": 1.4, "by_their_bonds_alone": 31, "in_the_pure_crystal": 66}, "4 THz": {"by_the_defects": 19, "by_their_mass_alone": 3.5, "by_their_bonds_alone": 17, "in_the_pure_crystal": 130}}}, "lowest_resonance": "none up to 5.7 THz, below which over 90% of the pure crystal's heat is carried", "the_guest's_neighbours": [{"to": "2 O", "distance_Å": 1.89, "stretching_constant_eV_per_Å2": 11.7}, {"to": "2 O", "distance_Å": 1.92, "stretching_constant_eV_per_Å2": 6.3}], "Zn's_neighbours_in_the_pure_crystal": [{"to": "3 O", "distance_Å": 1.98, "stretching_constant_eV_per_Å2": 5.6}, {"to": "1 O", "distance_Å": 1.99, "stretching_constant_eV_per_Å2": 5.2}], "principal_stiffnesses_against_moving_that_atom_alone_eV_per_Å2": {"Cr": [17.0, 17.5, 23.0], "Zn in the pure crystal": [10.6, 11.4, 11.4]}}, "PBEsol": {"mean_conductivity_at_300_K_without_free_carriers_W_per_m_K": {"pure": 44.0, "1e17 per cm³": 43.9, "1e18 per cm³": 43.5, "1e19 per cm³": 40.3, "1e20 per cm³": 26.6, "1e21 per cm³": 9.96}, "defects_per_cm3_that_lower_it_by": {"a tenth": 1.3e+19, "half": 1.8e+20}, "with_1e20_defects_per_cm3": {"fall_at_300_K_percent": 39, "added_thermal_resistivity_at_300_K_m_K_per_kW": 15, "conductivity_at_300_K_with_part_of_the_scattering_W_per_m_K": {"the change of mass alone": 43.3, "the change of the bonds alone": 26.7}, "other_conductivities_W_per_m_K": {"across c, at 300 K": {"pure": 42.8, "with_defects": 25.5}, "along c, at 300 K": {"pure": 46.3, "with_defects": 28.8}, "at 200 K": {"pure": 75.2, "with_defects": 37.1}, "at 400 K": {"pure": 30.4, "with_defects": 20.7}, "at 600 K": {"pure": 17.9, "with_defects": 13.9}, "with boundaries that limit free paths to 20 nm, at 300 K": {"pure": 10.4, "with_defects": 8.41}, "with boundaries that limit free paths to 100 nm, at 300 K": {"pure": 20.8, "with_defects": 14.4}, "with boundaries that limit free paths to 1000 nm, at 300 K": {"pure": 34.5, "with_defects": 21.0}}, "below_which_half_of_the_heat_is_carried_by_relaxation_times_at_300_K": {"frequency_THz": {"pure": 2.2}, "free_path_nm": {"pure": 110}}, "mean_scattering_rates_of_phonons_at_300_K_per_ns": {"1.5 THz": {"by_the_defects": 18, "by_their_mass_alone": 0.042, "by_their_bonds_alone": 19, "in_the_pure_crystal": 13}, "2 THz": {"by_the_defects": 56, "by_their_mass_alone": 0.15, "by_their_bonds_alone": 57, "in_the_pure_crystal": 22}, "3 THz": {"by_the_defects": 57, "by_their_mass_alone": 2.0, "by_their_bonds_alone": 57, "in_the_pure_crystal": 77}, "4 THz": {"by_the_defects": 46, "by_their_mass_alone": 3.9, "by_their_bonds_alone": 43, "in_the_pure_crystal": 120}}}, "lowest_resonance": "none up to 5.6 THz, below which over 90% of the pure crystal's heat is carried", "the_guest's_neighbours": [{"to": "2 O", "distance_Å": 1.84, "stretching_constant_eV_per_Å2": 12.0}, {"to": "2 O", "distance_Å": 1.86, "stretching_constant_eV_per_Å2": 8.9}], "Zn's_neighbours_in_the_pure_crystal": [{"to": "4 O", "distance_Å": 1.97, "stretching_constant_eV_per_Å2": 5.6}], "principal_stiffnesses_against_moving_that_atom_alone_eV_per_Å2": {"Cr": [18.4, 18.7, 22.3], "Zn in the pure crystal": [10.4, 10.9, 10.9]}}}, "agreement": "At 300 K, 1e20 of these defects per cm³ lower the mean conductivity by 30% in r²SCAN, 31% in HSE06 and 39% in PBEsol. So the methods roughly agree on the added resistivity, whose largest value is 1.70 times the smallest. Beside that of the Zn that it replaces, the guest's mean stiffness is 72% higher in r²SCAN, 72% higher in HSE06 and 85% higher in PBEsol. In every method the change of the bonds alone scatters more than that of mass. None of them has a resonance in the range that was searched.", "structure": {"host": {"cell_in_Å": {"r²SCAN": {"a": 3.241, "c": 5.22}, "HSE06": {"a": 3.255, "c": 5.244}, "PBEsol": {"a": 3.236, "c": 5.225}}, "sites_in_r²SCAN": [["Zn", "2b", 0.3333, 0.6667, -0.0003], ["O", "2b", 0.3333, 0.6667, 0.3793]], "starting_structure": "a measured one from the Crystallography Open Database"}, "the_guest's_place_in_r²SCAN_as_fractions_of_the_cell": [0.359, 0.679, 0.983], "nearby_atoms_in_r²SCAN_in_Å_from_the_guest_with_x_along_a_and_y_in_the_plane_of_a_and_b": [["Cr", 0.0, 0.0, 0.0], ["O", -1.58, -0.91, -0.5], ["O", -0.04, -0.02, 1.9], ["O", 1.54, -1.03, -0.5], ["O", -0.13, 1.85, -0.5], ["O", -0.04, -0.02, -3.07], ["Zn", 1.59, -1.01, -2.54], ["Zn", -0.08, 1.88, -2.54], ["Zn", -1.69, -0.98, -2.54], ["Zn", 3.22, -0.05, 0.1], ["Zn", 1.57, 2.81, 0.1], ["Zn", 1.57, -0.99, 2.69], ["Zn", -0.07, 1.86, 2.69], ["Zn", -3.3, -0.01, 0.09], ["Zn", -1.67, -0.97, 2.68], ["Zn", -1.66, -2.86, 0.09], ["Zn", -1.75, 2.83, 0.11], ["Zn", 1.57, -2.93, 0.11]]}, "notes": {"on all the methods": ["These values are for this defect alone, spread at random, with no clusters or precipitates. The higher concentrations may be far more than the crystal can dissolve.", "A charged defect comes with free carriers or with other defects that balance its charge, and their own scattering is left out, as is any heat that carriers conduct. For a shallow dopant, the free carriers can scatter more than the dopant does.", "The charge's pull on the ions is included only within the supercell. In 16 tests in r²SCAN, carrying it on to 11 Å by Coulomb's law typically raised the added resistivity by about 10% (from −4 to +21%), so it's probably a little low here, unless other charges screen that pull. The rates at the lowest frequencies typically rose by half, and at most nearly threefold, while some others fell. In 56 more tests it moved the lowest resonance by over 10% in about a tenth, and at most by a factor of two.", "Scattering by the defect's spin, or by its hopping between equivalent distortions, is left out.", "Spin–orbit coupling is left out.", "In r²SCAN, the added resistivity at 1e20 per cm³ changes by 3.6% without the finest mesh of wavevectors, by relaxation times, and by 3.9% if the second neighbours' own force constants come from the strain alone.", "The pure crystal's own force constants and scattering rates were calculated once beforehand, in 715 core-hours, which the runs below leave out.", "VASP prints its BRMIX warning once in a charged cell's first, rough run, since that starts from neutral atoms' density. That one is harmless."], "on PBEsol": ["Force constants that should be equal differ from their mean by up to 0.34 eV/Å², or 3% of a host atom's stiffness, so they are rough.", "Its highest filled level lies only 0.32 eV below the lowest empty one of that spin. The force constants are sensitive to that gap, and phonons may also scatter by exciting the electrons, which is left out.", "Left free, it lost some of the symmetry of r²SCAN's structure in the small supercell, but gained only 5 meV by that. The single k-point lacks that symmetry too and is the likely cause, so it was relaxed again with the symmetry held, and that is the structure used."]}, "run_times": ["r²SCAN relaxation in VASP, 6 runs (72 to 192 atoms): 1,012 to 16,333 s each on 32 vCPUs (AMD EPYC, Intel Xeon).", "r²SCAN relaxation in VASP (72 atoms): 710 s on 16 vCPUs (Intel Xeon).", "r²SCAN force constants in VASP, 12 runs (72 atoms): 1,549 to 3,002 s each on 16 vCPUs (AMD EPYC, Intel Xeon).", "the change in the force constants, and the supercell's stability, 8 runs: 1 to 2 s each on 4 vCPUs (AMD EPYC, Intel Xeon).", "r²SCAN force constants in VASP, 4 runs (192 atoms): 8,170 to 9,899 s each on 32 vCPUs (Intel Xeon).", "the T-matrix, and the Boltzmann equation in phono3py, 3 runs: 195 to 209 s each on 16 vCPUs (AMD EPYC, Intel Xeon).", "the scattering's phase shifts, for any resonances, 3 runs: 65 to 78 s each on 16 vCPUs (AMD EPYC, Intel Xeon).", "HSE06 relaxation in VASP (72 atoms): 3,015 s on 32 vCPUs (Intel Xeon).", "HSE06 single point, with the orbitals' phases, in VASP (72 atoms): 1,363 s on 32 vCPUs (Intel Xeon).", "HSE06 force constants in VASP, 4 runs (72 atoms): 5,029 to 17,441 s each on 32 vCPUs (AMD EPYC, Intel Xeon).", "PBEsol relaxation in VASP, 2 runs (72 atoms): 609 to 1,107 s each on 16 vCPUs (AMD EPYC, Intel Xeon).", "PBEsol force constants in VASP (72 atoms): 3,037 s on 16 vCPUs (Intel Xeon)."]}